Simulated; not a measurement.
{"formula": "RhVSe4", "space_group": "Pmn2_1", "property": "relaxed structure and formation energy", "method": {"name": "r²SCAN+rVV10", "program": "dft", "known_error": "On layered crystals in our tests, it missed measured formation enthalpies by 0.08 eV per atom and volumes by 1.9% on average. Its competing phases and elements may have used any of our builds. Put on one zero, their energies agreed within 0.13 meV per atom in nine of ten, but about one magnetic run in fifty ended in another state."}, "notes": ["The hull is built from a list of measured and predicted phases of these elements, in the same method. Most of those were relaxed by a learned potential and then loosely by DFT, which in a few left the potential's cell as it was.", "In our tests the cohesive energies of 22 transition metals missed by 0.4 eV per atom on average, and a compound carries its elements' errors in proportion.", "A label such as Rh1 counts that element's sites, in the structure's order.", "The formation energy is relative to fcc Rh, bcc V and trigonal Se.", "Without a U, r²SCAN+rVV10 can turn an insulating sulfide or selenide with moments into a metal, as r²SCAN did GaV₄S₈ in our tests, though most such metals had no gap in HSE06 either."], "caution": "Some of these results are doubtful; see the notes after them.", "structure": {"cell": {"a": 3.473, "b": 11.702, "c": 12.015}, "sites": [["Rh", "2a", 0, 0.0342, 0], ["Rh", "2a", 0, 0.2485, 0.4997], ["V", "2a", 0, 0.5479, 0.007], ["V", "2a", 0, 0.7616, 0.4956], ["Se", "2a", 0, 0.0656, 0.392], ["Se", "2a", 0, 0.1879, 0.8591], ["Se", "2a", 0, 0.3501, 0.1044], ["Se", "2a", 0, 0.4005, 0.6435], ["Se", "2a", 0, 0.5639, 0.4002], ["Se", "2a", 0, 0.6818, 0.8642], ["Se", "2a", 0, 0.8517, 0.1071], ["Se", "2a", 0, 0.8984, 0.6358]], "relaxed_in": "r²SCAN+rVV10", "before_relaxation": {"source": "a guess, made by putting other elements into a known structure and scaling its cell", "space_group": "Pmn2_1", "cell": {"a": 3.571, "b": 12.076, "c": 12.812}, "sites": [["Rh", "2a", 0, 0.0354, 0], ["Rh", "2a", 0, 0.2538, 0.493], ["V", "2a", 0, 0.553, 0.0043], ["V", "2a", 0, 0.7684, 0.4924], ["Se", "2a", 0, 0.0653, 0.4005], ["Se", "2a", 0, 0.1757, 0.8508], ["Se", "2a", 0, 0.3498, 0.1063], ["Se", "2a", 0, 0.3908, 0.6454], ["Se", "2a", 0, 0.5665, 0.3932], ["Se", "2a", 0, 0.6916, 0.8569], ["Se", "2a", 0, 0.8472, 0.0921], ["Se", "2a", 0, 0.9106, 0.6364]]}}, "values": {"formation_energy_eV_per_atom": -0.681, "energy_above_hull_meV_per_atom": 25, "cohesive_energy_eV_per_atom": 4.28, "band_gap_eV": 0.0, "states_at_fermi_level_per_eV_per_atom": 0.23, "unenhanced_sommerfeld_coefficient_mJ_per_K2_per_mol_of_atoms": 0.55, "density_g_per_cm3": 6.39, "volume_Å3_per_atom": 20.35, "magnetic_order": "antiferromagnetic", "kind_of_order_is_decided_in_this_method": false, "net_moment_μB_per_formula_unit": 0.0, "dimensions_of_bonding": 2, "is_polar": true, "nearest_neighbours_Å": {"V–Se": 2.32, "Rh–Se": 2.46}, "neighbours": {"Rh1 and Rh2": "6 Se at 2.46 to 2.52 Å and 2 V at 2.95 Å [RhSe₆ octahedron, angles 82 to 103°]", "V1 and V2": "6 Se at 2.32 to 2.59 Å and 2 Rh at 2.95 Å [VSe₆ octahedron, uneven bonds, angles 77 to 109°]", "Se1 and Se7": "3 Rh at 2.46 to 2.50 Å", "Se2 and Se4": "2 V at 2.46 Å and 1 Rh at 2.47 to 2.48 Å", "Se3 and Se5": "3 V at 2.52 to 2.59 Å", "Se6 and Se8": "1 V at 2.32 Å and 2 Rh at 2.51 to 2.52 Å"}, "shortest_distances_of_other_pairs_Å": {"Rh–Rh": 3.47, "V–V": 3.47}, "lowest_mixture_of_other_formulas": [{"formula": "V5Se8", "space_group": "C2/m", "share_of_atoms": 0.433, "formation_energy_eV_per_atom": -0.987, "structure_is_from": "the Materials Project"}, {"formula": "Rh3Se8", "space_group": "R-3", "share_of_atoms": 0.367, "formation_energy_eV_per_atom": -0.474, "structure_is_from": "the Materials Project"}, {"formula": "RhSe2", "space_group": "Pnma", "share_of_atoms": 0.2, "formation_energy_eV_per_atom": -0.525, "structure_is_from": "the Materials Project"}], "energy_above_that_mixture_meV_per_atom": 25}, "notes_on_the_results": {"notes": ["DFT reaches this structure both by itself and after a learned potential has taken the relaxation's first steps. No distortion of lower symmetry was looked for, except any that an order of spins or orbitals brings, so the crystal may be unstable against one.", "The states at the Fermi level are averaged over about 0.1 eV. Its bands overlap so little that this average may be what gives it most of them, so they and the Sommerfeld coefficient are only rough.", "Through its 6 Se, each Rh shares edges with 4 Rh and 2 V. Through its 6 Se, each V shares edges with 2 Rh and 4 V.", "The strongest bonds, judged by their lengths, form layers, and the shortest contact between those is Se–Se at 3.52 Å.", "Another structure of this formula, one built by analogy with a form of IrVSe₄, in space group Cm, lies 2 meV per atom below the crystal, which counts as a tie, and has nearly the same volume.", "The magnetic order is undecided, since the lowest states are too close to rank with confidence. DFT often gives a metal weak moments that the real one lacks, so this one's may not be real.", "It has no gap, as the valence and conduction bands overlap, by at least 0.08 eV."]}, "run_times": {"relaxation_and_ground_state": ["The learned potential PET-OMat, first guess at the structure, which DFT may not use (24 atoms): 12 s on 4 vCPUs (AMD EPYC).", "r²SCAN+rVV10 single point, 15 runs: from 11 s (24 atoms, 90 k-points, light settings) to 2.5 min (48 atoms, 40 k-points, spin-polarised, light settings) on 16 vCPUs, summing to 21 min.", "r²SCAN+rVV10 single point (24 atoms, 16 k-points, spin-polarised): 1.8 min on 4 vCPUs (Intel Xeon).", "r²SCAN+rVV10 relaxation, 9 runs (24 atoms): from 67 s (32 k-points, spin-polarised, 2 steps) to 4.7 min (72 k-points, spin-polarised, 13 steps) on 16 vCPUs (Intel Xeon), summing to 21 min.", "r²SCAN+rVV10 single point, 4 runs (48 atoms, 45 k-points, spin-polarised, light settings): 19 to 29 min each on 16 vCPUs (Intel Xeon), summing to 96 min.", "r²SCAN+rVV10 single point with band energies, 3 runs (24 atoms, 180 k-points, spin-polarised): from 2.4 min (bands at 15 k-points) to 7.7 min (bands at 146 k-points) on 16 vCPUs (Intel Xeon), summing to 13 min.", "Together these used 40 vCPU-hours."]}}